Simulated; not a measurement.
{"step": "Mo((CH3)3CN)2(N(CH3)2)2* → Mo((CH3)3CN)2(N(CH3)2)* + N(CH3)2*", "covered_by": "NH*, 15 in the cell, or 9.0 a nm²", "face": "Mo(321)", "about": "Part of a network of reactions for the thermal atomic layer deposition of Mo on itself. The slab was cut from the crystal at rev-vdW-DF2's lattice (a = 3.149 Å), and is 8.2 Å thick, with its lowest 45% of atoms held. It has narrow (110) terraces, between close-packed steps. In rev-vdW-DF2's tests of this slab with Cl, CO and an adatom, a finer k-mesh than the energies' moved an energy of adsorption by up to 0.02 eV (0.9%), a wider cell (where the site was the same) by 0.010 eV (0.5%), and more held layers by 0.007 eV (0.4%), where the percentages are of those energies' mean size.", "method": "Plane-wave PAW DFT in our DFT code. rev-vdW-DF2 made the structures and vibrations, from starts that learned potentials proposed, and r²SCAN+rVV10, optB88-vdW and RPBE are single points on those structures. optB88-vdW is close kin to rev-vdW-DF2, so their agreement shows little. RPBE has no dispersion, so it binds large fragments too weakly, to the slab and to each other. A star marks what is adsorbed. Energies are electronic, with no zero-point energy unless they say so. PET-MAD ran with D3 dispersion. The slab is Mo99, with its lowest 45 atoms held, in a cell of 1.67 nm² by 30 Å, with a dipole correction. Its k-mesh is 2×2 shifted for structures and 2×2 shifted for energies, which are extrapolated from a Gaussian smearing of 0.2 eV. Each energy had a search for lower electronic states. rev-vdW-DF2's also tested for a magnet, and the other methods have spin only where it found one. In a bond or a structure the slab's atoms are marked (s) and the layer's (l), and z is from the slab's highest atom under the layer alone. Atoms count as bonded within 1.22 times the sum of their covalent radii plus 0.1 Å, and hollows of different stacking aren't told apart. Wavenumbers are with the slab held still, so by the reduced mass the stretch of a bond to one of its atoms is too low, by up to about half where that atom is much the lighter. The layer is held still too, so the stretch of a heavy atom's bond to one of its light atoms can be several times too low. The layer's copies are spectators, and whatever the equation names is added to them. Every structure has that same count, which stay whole on the slab but are arranged anew, and its energy is taken against the layer alone, as its own search arranged it, which needn't be the lowest way. What is added can squeeze the spectators into the rest of a small cell, which can cost more than on a wide face at this coverage. Only a metal atom that is added, bare or in a complex, may bond to spectators, and not if one of its ligands is their like. Any other bond to one counts as another species, and so as another step. Whether such a layer would form, or last at a process's temperature, isn't tested here. Each reactant and product is at its lowest found, in a cell of its own with the whole layer. But Mo((CH3)3CN)2(N(CH3)2)2* was sought by landing the free molecule, so a lower form may lie behind a barrier. A path may pass through such a form, and the values still count from the given one.", "the_layer_alone_in_rev-vdW-DF2": {"copies_by_their_bonds": {"N to 3 Mo": 15}}, "search": "The learned potential PET-MAD began 18 scans and 40 guesses with the bonds half made, tried tops in 96 further arrangements of the spectators, and refined the lowest. Another search began from a low pose of Mo((CH3)3CN)2(N(CH3)2)2* that DFT had relaxed. DFT tried only the lowest few paths, and a lower one may exist. Moves between sites, of the spectators too, are taken to be faster than the step.", "known_errors": ["Against 15 barriers of small molecules on Ru, Rh, Ir and NiAl, derived from measurements (three are those of functionals that match molecular beams, one of them RPBE), the mean absolute error was 0.41 eV (46% of the mean size) in rev-vdW-DF2, 0.50 (55%) in r²SCAN+rVV10, 0.35 (39%) in optB88-vdW and 0.16 (18%) in RPBE. On average rev-vdW-DF2 put the 7 from the gas 0.56 eV (77%) too low, the 5 splittings on the surface 0.29 eV (31%) too low and the 3 recombinations 0.28 eV (22%) too high. In rev-vdW-DF2, 29 differences between them of over 0.2 eV (0.87 on average) were 58% off, and 86% had the right sign. So rev-vdW-DF2 missed our pass mark (0.2 eV and 25%, with differences under 50% off and 85% right in sign). RPBE met it. Trends between faces are barely tested. No measured case had a halogen, a precursor or a large ligand, or was on Mo or a silicide.", "In all 26 whole reactions that were checked against tabulated enthalpies (of metal halides, carbonyls and RuO₄), all four methods put the way from the gaseous precursor to the film too far uphill, by a mean 1.6 to 1.9 eV a molecule (47% to 57% of the mean size). Their spread doesn't show this error, and how it's shared among the steps is unknown.", "That check is of clean faces. Among spectators only two values were checked, water's binding among O on Ru and CO's barrier to burning among O on Rh (with 0.44 of a layer, against the measured 0.5), and the mean absolute error was 0.18 eV (20% of the mean size) in rev-vdW-DF2, 0.33 (37%) in r²SCAN+rVV10, 0.18 (21%) in optB88-vdW and 0.27 (30%) in RPBE. These are too few for a pass.", "A lower arrangement may exist. A fragment that is no step's reactant has seldom had such a start.", "Of 161 random states and tops on covered faces, a search twice as long from another seed found one lower by over 0.1 eV for 29 (18%), by 1.12 eV at most, and only a higher one for 25. It found one for 1 of the 2 that had none.", "In 14 random cases with no spin in the narrower cells, VASP's r²SCAN+rVV10 gave the saddles' heights over their two ends within 0.008 eV of this program's on average (1.0% of their mean size), and 0.04 eV at worst."], "outcome": "The top is a saddle that was converged on DFT's forces, with a negative curvature along its mode. DFT relaxations from its two sides gave the structures before and after it. Those could stop at 0.05 eV/Å, so either may be a shelf and no true minimum.", "top_above_the_reactants_eV": {"covered": {"rev-vdW-DF2": 0.33, "r²SCAN+rVV10": 0.38, "optB88-vdW": 0.34, "RPBE": 0.48, "range": "0.15 eV, 39% of their mean size (0.05 eV without RPBE)"}}, "top_above_the_free_molecule_eV": {"covered": {"rev-vdW-DF2": -1.74, "r²SCAN+rVV10": -2.12, "optB88-vdW": -2.04, "RPBE": 1.33, "range": "3.45 eV, 191% of their mean size (0.38 eV without RPBE)", "signs": "differ, but only by RPBE's"}}, "rates": {"about": "By transition-state theory, at kT/h over the highest in free energy of the top and the two sides, with no tunnelling, diffusion or count of equivalent paths. Where two fragments meet, a constant is per site, and is to be multiplied by both coverages. The adsorbate's atoms vibrate harmonically on a rigid slab, with imaginary modes and those under 50 cm⁻¹ raised to that, which understates the entropy of what is loosely bound. They leave out the layer's own vibrations and the entropy of its arrangements. The products apart have no energy here, so no rise to them is counted.", "°C": [200, 300, 400], "forward": {"rev-vdW-DF2_zero_point_change_to_the_top_eV": -0.03, "rev-vdW-DF2_prefactor_over_the_top_at_300_°C_per_s": "1.1e+13", "log10_rate_constant_per_s": {"rev-vdW-DF2": [9.8, 10.4, 10.8], "r²SCAN+rVV10": [9.3, 10.0, 10.5], "optB88-vdW": [9.7, 10.3, 10.7], "RPBE": [8.2, 9.1, 9.7], "range": [1.6, 1.3, 1.1], "range_without_RPBE": [0.5, 0.4, 0.3]}}, "from_the_gas": {"about": "Of an ideal gas that is trapped at every collision, and then either leaves or takes this step, on 15 sites a nm². It assumes a free way to where the path begins, which may be a ready hole in the layer, so the real chance may be orders of magnitude lower.", "collisions_per_site_and_s_at_10_Pa": [4500.0, 4100.0, 3700.0], "log10_chance_per_collision_if_the_way_in_is_free": {"rev-vdW-DF2": [0.0, 0.0, 0.0], "r²SCAN+rVV10": [0.0, 0.0, 0.0], "optB88-vdW": [0.0, 0.0, 0.0], "RPBE": [-24.9, -22.2, -20.3], "range": [24.9, 22.2, 20.3], "range_without_RPBE": [0.0, 0.0, 0.0]}}}, "in_rev-vdW-DF2": {"apart": {"Mo((CH3)3CN)2(N(CH3)2)2*": "Mo to 2 Mo; N to 1 Mo (×2)"}, "along_the_path": {"before": {"eV_against_the_top_on_the_structures_mesh": -0.33, "parting_Mo1–N43_Å": 2.13, "bonded": "Mo to 2 Mo; N to 1 Mo (×2)"}, "top": {"eV_against_the_top_on_the_structures_mesh": 0.0, "parting_Mo1–N43_Å": 2.59, "bonded": "Mo to 2 Mo; N to 1 Mo; N to 2 Mo"}, "after": {"eV_against_the_top_on_the_structures_mesh": -0.25, "parting_Mo1–N43_Å": 3.29, "bonded": "Mo to 2 Mo; N to 1 Mo; N to 2 Mo"}}, "at_the_top": {"bonds_to_the_slab_Å": {"Mo1–Mo(s)": [2.89, 2.95], "N34–Mo(s)": [2.37], "N43–Mo(s)": [2.27, 2.31]}, "own_bonds_Å": {"C2–C6": 1.54, "C6–C7": 1.54, "C6–C11": 1.54, "Mo1–N15": 1.79, "C6–N15": 1.46, "C16–C20": 1.54, "C20–C21": 1.54, "C20–C25": 1.54, "Mo1–N29": 1.78, "C20–N29": 1.45, "Mo1–N34": 2.08, "C30–N34": 1.47, "N34–C35": 1.47, "Mo1–N43": 2.59, "C39–N43": 1.48, "N43–C44": 1.49}, "bader_charge_e": -0.56, "bader_charges_e": {"Mo1": 1.74, "C2": 0.03, "C6": 0.39, "C7": 0.02, "C11": 0.03, "N15": -1.05, "C16": 0.03, "C20": 0.4, "C21": 0.03, "C25": 0.03, "N29": -1.06, "C30": 0.33, "N34": -1.06, "C35": 0.32, "C39": 0.29, "N43": -1.11, "C44": 0.27}, "work_function_eV": {"the_layer_alone": 3.01, "with_it": 2.81}, "wavenumbers_cm-1": "163i 25 39 45 51 69 73 84 96 110 112 122 133 171 180 195 198 207 214 227 228 231 245 249 255 263 266 272 288 290 302 310 314 333 348 355 361 365 371 408 431 446 462 504 515 524 542 553 586 781 784 873 883 885 890 896 917 924 930 1003 1003 1005 1006 1010 1013 1063 1065 1066 1096 1107 1110 1114 1116 1170 1176 1181 1188 1191 1193 1197 1201 1331 1333 1333 1335 1363 1365 1372 1373 1392 1398 1406 1412 1417 1419 1420 1423 1427 1430 1431 1432 1434 1439 1440 1443 1445 1447 1449 1451 1460 1463 2866 2868 2887 2916 2923 2927 2929 2933 2937 2940 2942 2945 2957 2996 2997 3000 3001 3004 3008 3009 3011 3013 3015 3018 3020 3026 3028 3030 3038 3046", "to_the_nearest_spectators_Å": ["H42–H(l) 2.00", "H9–H(l) 2.08", "H32–H(l) 2.11"], "structure_Å": "Mo1 0.00 0.00 2.81; C2 2.27 -2.46 4.95; H3 2.41 -1.49 5.44; H4 2.46 -3.25 5.68; H5 3.01 -2.55 4.14; C6 0.84 -2.59 4.39; C7 0.68 -3.99 3.77; H8 0.77 -4.77 4.54; H9 1.46 -4.17 3.02; H10 -0.31 -4.09 3.29; C11 -0.17 -2.41 5.54; H12 -0.08 -1.40 5.96; H13 0.02 -3.15 6.34; H14 -1.20 -2.55 5.18; N15 0.64 -1.58 3.36; C16 -0.34 1.81 6.31; H17 0.09 0.84 6.59; H18 -0.79 2.27 7.20; H19 0.47 2.46 5.95; C20 -1.42 1.61 5.22; C21 -2.57 0.79 5.84; H22 -2.21 -0.21 6.13; H23 -3.41 0.67 5.14; H24 -2.95 1.30 6.74; C25 -1.94 2.99 4.76; H26 -2.37 3.54 5.61; H27 -1.12 3.59 4.34; H28 -2.72 2.87 3.99; N29 -0.84 0.91 4.10; C30 2.96 0.60 3.34; H31 3.21 -0.41 3.00; H32 3.81 1.28 3.13; H33 2.82 0.57 4.44; N34 1.75 1.12 2.68; C35 1.59 2.50 3.17; H36 0.67 2.95 2.76; H37 1.52 2.50 4.27; H38 2.46 3.11 2.88; C39 -3.09 0.59 2.13; H40 -2.63 1.49 1.69; H41 -3.11 0.70 3.22; H42 -4.12 0.52 1.75; N43 -2.29 -0.59 1.75; C44 -2.64 -1.73 2.63; H45 -2.06 -2.63 2.34; H46 -3.72 -1.97 2.56; H47 -2.43 -1.49 3.69; Mo(s) 1.41 0.83 0.36; Mo(s) -0.80 -0.36 0.06; Mo(s) -3.20 -1.49 -0.18; H(l) -5.63 -0.63 1.11; H(l) 1.02 -4.61 1.03; H(l) 4.77 0.26 1.55"}}, "notes": ["On the clean face's lowest proposed path DFT found no saddle, as it only falls towards the products, so there is no top to compare.", "In RPBE the reactant lies above the free molecule at this structure, so barriers and rates from that state mean little there."], "doubts": ["The barrier to getting through the layer from the gas has no estimate here, and may be what limits this step.", "Some of these results are doubtful; see the notes after them."], "notes_on_the_results": {"doubts": ["On PET-MAD 9 of 56 starts of Mo((CH3)3CN)2(N(CH3)2)2* broke up, so it may split where it reaches the slab, as most of those starts put it in a ready hole in the layer. Its state is only the lowest that stayed whole.", "In rev-vdW-DF2 3 of 7 starts of Mo((CH3)3CN)2(N(CH3)2)2* on the clean face didn't stay as they were. The lowest of those became Mo((CH3)3CN)2(N(CH3)2)* + N(CH3)2*, 1.67 eV below the given state, which may be short-lived."]}, "run_times": ["a search for a fragment's layers with the learned potential PET-MAD (171 atoms): 4,834 s on 16 vCPUs (Intel Xeon).", "anneals by molecular dynamics, and relaxations with a learned potential, and not DFT (129 atoms): 99 s on one shared H100.", "relaxations with a learned potential, and not DFT (129 atoms): 1 s on one shared H100.", "rev-vdW-DF2 relaxation of a slab in our DFT code, 5 runs (129 atoms): 117 to 299 s each on 16 vCPUs (AMD EPYC, Intel Xeon).", "rev-vdW-DF2 single point on a slab in our DFT code, with a search for lower electronic states, 4 runs (129 to 176 atoms): 97 to 1,608 s each on 16 vCPUs (AMD EPYC, Intel Xeon).", "a search for a fragment's poses with the learned potential PET-MAD (146 atoms): 4,624 s on 16 vCPUs (Intel Xeon).", "a search for a step's saddles with the learned potential PET-MAD, 3 runs (146 to 176 atoms): 1,384 to 6,091 s each on 16 vCPUs (AMD EPYC, Intel Xeon).", "a search for a fragment's poses among spectators with the learned potential PET-MAD (176 atoms): 1,140 s on 16 vCPUs (AMD EPYC).", "rev-vdW-DF2 search for a saddle and its ends in our DFT code, with the learned potential PET-MAD choosing the steps, 2 runs (176 atoms): 2,817 to 4,232 s each on 16 vCPUs (AMD EPYC, Intel Xeon).", "r²SCAN+rVV10 single point on a slab in our DFT code, with a search for lower electronic states, 2 runs (129 to 176 atoms): 598 to 1,850 s each on 16 vCPUs (Intel Xeon).", "optB88-vdW single point on a slab in our DFT code, with a search for lower electronic states, 2 runs (129 to 176 atoms): 99 to 134 s each on 16 vCPUs (Intel Xeon).", "RPBE single point on a slab in our DFT code, with a search for lower electronic states, 2 runs (129 to 176 atoms): 125 to 129 s each on 16 vCPUs (Intel Xeon).", "rev-vdW-DF2 force constants of an adsorbate by finite differences in our DFT code, 8 runs (176 atoms): 1,965 to 4,499 s each on 16 vCPUs (Intel Xeon)."]}